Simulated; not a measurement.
{"formula": "CsMg2In2Cl7", "space_group": "R32", "property": "refractive index and optical absorption", "method": {"name": "r²SCAN+rVV10 by independent particles, moved to HSE06's gap, without excitons, local fields, phonons or spin–orbit coupling", "program": "dft", "known_error": "In our tests on 54 crystals with direct gaps over 1.2 eV, it missed the refractive index measured below the gap by 3% on average, while Abbe numbers were about a quarter too high, and absorption near the edge was often only half the measured."}, "notes": ["The onsets share the error of HSE06's gap. In our tests on 31 oxides and halides of Zn, Cd, Ga, In, Ge, Sn or Sb, HSE06's gap was nearly always narrower than the measured one, by 0.55 eV on average.", "Coordinates of k are in the reciprocal axes of the conventional cell.", "The remaining notes are on the crystal's structure and ground state.", "The gap of a halide in r²SCAN+rVV10 is typically 25 to 35% too narrow, by our tests."], "values": {"refractive_index_at_long_wavelengths": 1.7, "electronic_permittivity": 2.89, "refractive_index_at_589_nm": 1.75, "refractive_index_at_589_nm_by_polarisation": {"across c": 1.75, "along c": 1.74}, "birefringence_at_long_wavelengths": 0.002, "birefringence_at_589_nm": 0.006, "abbe_number": 19, "onset_of_direct_absorption_at_1_per_μm_eV": 4.33, "onset_above_band_gap_eV": 0.33, "onset_of_direct_absorption_at_10_per_μm_eV": 4.34, "direct_absorption_at_589_nm_per_μm": 0, "efficiency_of_an_ideal_solar_cell_0.5_μm_thick_by_direct_absorption_percent": 0.0}, "structure": {"cell": {"a": 6.976, "c": 30.487}, "sites": [["Cs", "3a", 0, 0, 0], ["Mg", "6c", 0, 0, 0.4226], ["In", "6c", 0, 0, 0.2023], ["Cl", "3b", 0, 0, 0.5], ["Cl", "18f", 0.0135, 0.3989, 0.9315]], "relaxed_in": "r²SCAN+rVV10", "starting_structure": "a calculated one from the Alexandria database"}, "ground_state": {"method": "r²SCAN+rVV10", "program": "dft", "energy_above_hull_meV_per_atom": 120, "magnetic_order": "none"}, "notes_on_the_results": {"notes": ["Every transition is moved up by 0.51 eV, which makes the least direct gap 4.33 eV, as in HSE06. The band gap in HSE06 is 4.00 eV, and without phonons nothing is absorbed between the two.", "The transition across r²SCAN+rVV10's least direct gap, at a point near k = (0.29, 0.33, 0.92), is allowed: its Kane energy 2|p|²/m is 1.16 eV, as a mean over polarisations (1.7 across c and 0.01 along c). Another strong transition lies only 0.04 eV higher, and isn't counted.", "Some polarisation reaches 1 per μm at 4.33 eV, and at 4.44 eV all of them do, a spread of 0.11 eV. By axis, it is first reached at 4.33 eV across c and 4.44 eV along c.", "Up to 11 eV, the mean ε₂, smoothed by 0.1 eV, has 5 peaks, of which the lowest in energy and the most prominent are 4.0 at 4.5 eV, 2.8 at 5.3 eV, 2.4 at 6.4 eV and 2.7 at 10.4 eV."]}, "run_times": {"this_property": ["HSE06 single point with band energies (12 atoms, 16 k-points, bands at 4 k-points): 29 s on 16 vCPUs (Intel Xeon).", "r²SCAN+rVV10 single point with independent-particle optics (12 atoms, 49 k-points, 125 bands, k·p interpolation between the k-points): 72 s on 4 vCPUs (Intel Xeon).", "r²SCAN+rVV10 single point with independent-particle optics (12 atoms, 49 k-points, 1 k-point for the optics, 35 empty bands): 54 s on 4 vCPUs (Intel Xeon).", "Together these used 16 vCPU-minutes."]}}